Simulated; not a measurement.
{"formula": "Ca2Pt3AgSn4", "space_group": "P-4m2", "property": "orbital make-up of the electronic states", "method": {"name": "r²SCAN, with Löwdin's projections of the states", "program": "our DFT code", "known_error": "In our tests on 61 crystals, our DFT code and VASP agreed within 0.05 eV on a centre and 1 point on a share nine times in ten, but another choice of orbitals often changes a share by 10 to 60% of itself, and typically moves a centre by 0.1 eV, or by 0.3 for an early metal's d and 0.7 for a metal's p."}, "notes": ["Our DFT code projects the states on free atoms' orbitals, made orthogonal by Löwdin's method, and our own script averages over energy, so counts and shares are approximate.", "A shell's centre is the mean energy of the middle 80% of its filled states, over all its element's atoms, and its marks are the means around their 10% and 90% points. Its count includes its share of the bonds, so a formally empty shell has one too.", "Energies are from the Fermi level, and states are counted down to −12 eV, or −17 for Sn 5s and Sn 5p. A shell may have gaps between its marks, so its centre is a mean and needn't be a level. Weight in a distant band can pull a mark far out, and the centre too.", "Densities of states are of both spins, and are converged to about 5%, except beside narrow peaks and in dips. Those at the Fermi level are averaged over about 0.1 eV, so beside a steep edge they take in its tail.", "The rest of the states lies in shells that aren't named, such as most elements' outer s, or in no orbital, as between the atoms. Most metals' empty p shells aren't projected on, so their neighbours' counts and shares take in part of that weight.", "The empty d shell of Ca is projected on for the shares, and not for the counts.", "The d shell of Ca is wide enough to take in part of the neighbours' states, so its weight at the Fermi level can be too high.", "These states are calculated without spin–orbit coupling, which would split Pt 5d and Sn 5p."], "structure": {"cell": {"a": 4.568, "c": 10.883}, "sites": [["Ca", "2g", 0, 0.5, 0.2453], ["Pt", "1a", 0, 0, 0], ["Pt", "2g", 0, 0.5, 0.6275], ["Ag", "1b", 0.5, 0.5, 0], ["Sn", "1c", 0.5, 0.5, 0.5], ["Sn", "1d", 0, 0, 0.5], ["Sn", "2g", 0, 0.5, 0.8667]], "relaxed_in": "r²SCAN", "starting_structure": "a calculated one from the Alexandria database"}, "values": {"filled_shells": {"Pt 5d": {"electrons_per_atom": 9.1, "centre_eV": -3.55, "lower_mark_eV": -5.1, "upper_mark_eV": -1.9}, "Ag 4d": {"electrons_per_atom": 9.8, "centre_eV": -5.43, "lower_mark_eV": -6.0, "upper_mark_eV": -4.1}, "Sn 5s": {"electrons_per_atom": 1.5, "centre_eV": -7.83, "lower_mark_eV": -10.0, "upper_mark_eV": -2.2}, "Sn 5p": {"electrons_per_atom": 3.0, "centre_eV": -3.28, "lower_mark_eV": -6.4, "upper_mark_eV": -0.5}}, "states_at_the_fermi_level_per_eV_per_atom": 0.4, "mean_states_per_eV_per_atom_in_ranges_from_the_fermi_level": {"−1.5 to 0 eV": 0.47, "−0.3 to 0 eV": 0.43, "0 to 0.3 eV": 0.41, "0 to 1.5 eV": 0.35}, "shares_at_the_fermi_level_percent": {"Sn 5p": 47, "Pt 5d": 19, "Ca 3d": 18, "Sn 5s": 4, "Ag 4d": 2, "the rest": 10}, "states_at_the_fermi_level_per_eV_per_atom_of_its_element": {"Ca 3d": 0.36, "Pt 5d": 0.25, "Ag 4d": 0.08, "Sn 5s": 0.039, "Sn 5p": 0.47}}, "ground_state": {"method": "r²SCAN", "program": "our DFT code", "energy_above_hull_meV_per_atom": 67, "magnetic_order": "none"}, "repeats": [{"of": "the analysis of the shells", "report": ["Our own script projected VASP's r²SCAN states of our DFT code's structure on free atoms' orbitals, made orthogonal by Löwdin's method, so counts and shares are approximate.", "Filled states per atom, of the shells that this analysis covers, with their centre, and in brackets their mean energies around the 10% and the 90% mark: Pt 5d, 9.1 electrons at −3.55 eV (−5.10 to −1.92); Ag 4d, 9.8 electrons at −5.43 eV (−6.05 to −4.10); Sn 5s, 1.5 electrons at −7.79 eV (−9.97 to −2.14); Sn 5p, 3.0 electrons at −3.28 eV (−6.46 to −0.49).", "Energies are from the Fermi level, and states are counted down to −12 eV, or −17 for Sn 5s and Sn 5p. A shell may have gaps between its marks, and a little weight in a distant band can pull either one far out."]}, {"of": "the analysis of the Fermi level", "report": ["Our own script projected VASP's r²SCAN states of our DFT code's structure on free atoms' orbitals, made orthogonal by Löwdin's method, so counts and shares are approximate.", "States at the Fermi level, per eV and per atom of each element: Ca 3d 0.360, Pt 5d 0.255, Ag 4d 0.081, Sn 5s 0.040 and Sn 5p 0.477. So the states there are 18% Ca 3d, 19% Pt 5d, 2% Ag 4d, 4% Sn 5s, 47% Sn 5p and 10% in other orbitals. The d shell of Ca is wide enough to take in part of its neighbours' states, so its share can be too high.", "All the states, of both spins, per eV and atom: 0.404 at the Fermi level. Below it they average 0.426 over 0.3 eV and 0.469 over 1.5 eV, and above it 0.409 and 0.348.", "Within 1.5 eV of the Fermi level, and averaged over about 0.1 eV, that density is highest (0.51) at −0.65 eV. It is lowest (0.26) at +1.40 eV."]}], "notes_on_the_results": {"notes": ["Within 1.5 eV of the Fermi level the density of states, per eV and atom and averaged over about 0.1 eV, is highest (0.52) at −0.65 eV. Within 1.5 eV of the Fermi level it is lowest (0.26) at +1.40 eV."]}, "run_times": {"this_property": ["Our DFT code, r²SCAN single point with density of states, 2 runs (10 atoms, 256 k-points, 1,350-point k-mesh for the density of states): 30 to 47 s each on 16 vCPUs (AMD EPYC).", "Of these, the runs added for the analysis of the shells (methods run: r²SCAN) used 13 vCPU-minutes.", "Of these, the runs added for the analysis of the Fermi level (methods run: r²SCAN) used 8.0 vCPU-minutes.", "A calculation may also rest on runs that weren't added for it."]}}